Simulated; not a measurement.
{"formula": "Cd3ZnTe4", "space_group": "P-43m", "property": "doping limits", "method": {"name": "r²SCAN+rVV10 supercells of the charged native defects, at one k-point, corrected for their size, and set against HSE06's band edges, with the energies of some that come near setting a limit from a larger supercell of 96 atoms", "program": "VASP 6.6.1, with our DFT code for the band edges and the permittivity, and pydefect 0.10.1 for the correction", "known_error": "Where two crystals' limits differed by 0.75 eV or more, the one with the lower value had reached the higher measured carrier density in 26 of 26 p-type pairs, mostly against three oxides, and 36 of 47 n-type ones, and in wide gaps the limits can be too hopeful by 0.7 eV or more."}, "notes": ["The limits are from vacancies of Cd, Zn and Te; interstitial Cd, Zn and Te; the antisites Te on Cd, Te on Zn, Cd on Te and Zn on Te. Net charges are in brackets, with any spin. With its electrons paired, each is taken at its usual charges, or, if it has none, at growing charges of both signs, up to one that is too great for it, and beyond 4 only as far as its ions' full charges lead. Unpaired electrons are tried where one of those states has a level for them. A listed state needn't be the defect's stable one anywhere in the gap, and at a high charge may include carriers that the host traps beside it. The supercell has 48 atoms, and its images lie 11.1 Å apart. There, at one mean-value k-point, away from Γ, VASP relaxed 62 defect structures with PBEsol, and then, with r²SCAN+rVV10, each defect's best at each charge that it held. A relaxation stops, often at its first step in the second functional, once it is predicted to gain under 4 meV more in the first or 8 meV in the second, and that gain is counted. One that runs out of steps may have up to 50 meV left. The size correction (after Kumagai and Oba) uses a static permittivity of 10.5.", "A limit is the Fermi level at which the first of these native defects costs nothing, and says nothing of whether a dopant dissolves or is shallow.", "The remaining notes are on the crystal's structure and ground state.", "The gap in r²SCAN+rVV10 is typically 20 to 30% too narrow, by our tests.", "With spin–orbit coupling a gap in r²SCAN+rVV10 is usually too narrow, so it needn't be nearer the real one than the gap without."], "caution": "Some of these results are doubtful; see the notes after them.", "values": {"host_band_gap_eV": 1.71, "p_type_limit_above_valence_band_eV": -0.34, "n_type_limit_below_conduction_band_eV": -0.09, "growth_for_these_limits": "the best for each doping"}, "structure": {"cell": {"a": 6.406}, "sites": [["Cd", "3c", 0, 0.5, 0.5], ["Zn", "1a", 0, 0, 0], ["Te", "4e", 0.2393, 0.2393, 0.2393]], "relaxed_in": "r²SCAN+rVV10", "starting_structure": "an ordered model of a disordered alloy, made by putting other elements into a structure from the Materials Project or the Crystallography Open Database and relaxing it with the learned potential PET-OMat"}, "ground_state": {"method": "r²SCAN+rVV10", "program": "our DFT code", "energy_above_hull_meV_per_atom": 8, "magnetic_order": "none"}, "notes_on_the_results": {"notes": ["Aligned by the mean electrostatic potential, HSE06's valence-band top lies 0.23 eV below r²SCAN+rVV10's, and its conduction-band bottom 0.20 eV above r²SCAN+rVV10's, whose gap is 1.28 eV with the supercell's settings. These values leave out spin–orbit coupling, which narrows the ground state's gap by 0.26 eV. The chemical potentials are bounded by the crystal's competing phases, calculated in our DFT code with r²SCAN+rVV10 at 0 K. Any lower form of its own formula is ignored. These energies put the crystal 8 meV per atom above its competing phases of other formulas, which is within the functional's error, so it is taken as level with them, which narrows the chemical potentials' range or fixes them.", "With r²SCAN+rVV10, VASP also relaxed the defects that come within 0.2 eV of setting a limit in a larger supercell, of 96 atoms whose images lie 15.7 Å apart, and corrected them likewise. That changed their energies by −0.02 eV for interstitial Cd (2+), −0.02 eV for interstitial Zn (2+), −0.01 eV for Te on Cd (2+), −0.03 eV for Te on Zn (2+), −0.04 eV for the Zn vacancy (2−) and −0.05 eV for the Cd vacancy (2−). The results include those changes, while the structures and the other defects' energies are the first cell's. The first cell alone gave a p-type limit of −0.35 eV and an n-type limit of −0.11 eV. In our tests, doubling the cell once more moved such defects' pinning levels by 0.03 eV on average, either way, and by 0.16 at most.", "p-type limit: −0.34 eV, counted from the valence-band top into the gap, and so inside the band. Only with the Fermi level there would interstitial Cd (2+) and interstitial Zn (2+) cost nothing. This is with chemical potentials, counted from the elements at 0 K, of −1.03 eV for Cd, −1.07 eV for Zn and 0.00 eV for Te, in equilibrium with elemental Te, solid CdTe from the Materials Project and solid ZnTe from the Materials Project.", "In that growth, with the Fermi level at the valence-band top, the formation energies, in the order in which the donors would pin it, are 0.68 eV for interstitial Cd (2+), 0.69 eV for interstitial Zn (2+), 0.88 eV for Te on Cd (2+), 0.90 eV for Te on Zn (2+), 1.38 eV for the Te vacancy (2+), 3.45 eV for Zn on Te (4+), 3.49 eV for Cd on Te (4+), 1.05 eV for Te on Zn (+, spin 1/2), 3.15 eV for Cd on Te (3+, spin 1/2), 1.08 eV for Te on Cd (+, spin 1/2), 3.58 eV for Zn on Te (3+, spin 1/2), 2.55 eV for Cd on Te (2+), 3.14 eV for Zn on Te (2+), 1.97 eV for interstitial Zn (+, spin 1/2), 2.12 eV for interstitial Cd (+, spin 1/2), 3.20 eV for the Te vacancy (+, spin 1/2), 3.42 eV for Cd on Te (+, spin 1/2) and 3.85 eV for Zn on Te (+, spin 1/2). Where a defect costs more at a greater charge, by these energies it never takes that charge with the Fermi level in the gap. Interstitial Cd (2+) has 4 Te at 2.83 Å, 2 Zn at 3.31 Å and 4 Cd at 3.31 Å.", "n-type limit: −0.09 eV, counted from the conduction-band bottom into the gap, and so inside the band. Only with the Fermi level there would the Zn vacancy (2−) cost nothing. By HSE06's edges that is too near the edge to tell whether n-type doping is hindered. This is with chemical potentials, counted from the elements at 0 K, of 0.00 eV for Cd, −0.03 eV for Zn and −1.03 eV for Te, in equilibrium with elemental Cd, solid CdTe from the Materials Project and solid ZnTe from the Materials Project.", "In that growth, with the Fermi level at the conduction-band bottom, the formation energies, in the order in which the acceptors would pin it, are 0.17 eV for the Zn vacancy (2−), 0.25 eV for the Cd vacancy (2−), 1.38 eV for the Te vacancy (2−), 2.29 eV for the Te vacancy (3−, spin 1/2), 3.96 eV for Zn on Te (4−), 1.99 eV for Zn on Te (2−), 3.03 eV for Zn on Te (3−, spin 1/2), 4.06 eV for Cd on Te (4−), 2.06 eV for Cd on Te (2−), 3.20 eV for Cd on Te (3−, spin 1/2), 1.46 eV for the Zn vacancy (−, spin 1/2), 3.11 eV for interstitial Te (2−), 4.72 eV for interstitial Te (3−, spin 1/2), 1.73 eV for the Te vacancy (−, spin 1/2), 1.74 eV for the Cd vacancy (−, spin 1/2), 2.10 eV for Cd on Te (−, spin 1/2), 2.12 eV for Zn on Te (−, spin 1/2) and 3.44 eV for interstitial Te (−, spin 1/2). Where a defect costs more at a greater charge, by these energies it never takes that charge with the Fermi level in the gap. Around the Zn vacancy (2−), its 4 nearest Te (at first 2.66 Å away) move about 0.15 Å inwards.", "Te on Cd (4+), Te on Cd (3+), Te on Zn (4+) and Te on Zn (3+) are left out, since each doesn't hold that charge here, and takes electrons from the valence band or from distant atoms. Whether a defect holds a charge was tested only in PBEsol or r²SCAN, so a state that is left out might be held with the Fermi level between r²SCAN's band edge and HSE06's. The p-type limit lies beyond r²SCAN's own band edge, so such a state could pin the Fermi level sooner. A hole or an electron in a wide orbital that is made of a band's own states is taken to move with that band's edge from r²SCAN to HSE06. The formation energies above include that change, which is 0.23 eV for the Cd vacancy (−, spin 1/2) and 0.20 eV for interstitial Te (3−, spin 1/2)."]}, "run_times": {"this_property": ["Our DFT code, r²SCAN single point, 2 runs (8 atoms): 6 s (32 k-points) and 8 s (128 k-points) on 4 vCPUs (AMD EPYC).", "Our DFT code, r²SCAN single point with band energies, 3 runs (8 atoms): from 8 s (32 k-points, bands at 19 k-points) to 10 s (5×5×5 k-mesh, bands at 4 k-points) on 4 vCPUs (AMD EPYC), summing to 26 s.", "Our DFT code, HSE06 single point with band energies (8 atoms, 54 k-points, bands at 1 k-point): 37 s on 16 vCPUs (AMD EPYC).", "Our DFT code, r²SCAN DFPT Γ-point phonons, permittivity and Born charges with their ground state (8 atoms, 5×5×5 k-mesh, 7×7×7 k-mesh for the density and further k-points of its own for the field's response): 77 s on 16 vCPUs (AMD EPYC).", "pydefect, finite-size charge corrections, 104 runs: 2 to 3 s each on 4 vCPUs (AMD EPYC), summing to 3.8 min.", "Its runs, timed or not, include those on the perfect crystal, and any on an element, but not those behind its hull of competing phases."]}}